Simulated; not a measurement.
{"formula": "CaH4C4O6", "space_group": "C222_1", "property": "Pockels effect", "method": {"name": "r²SCAN perturbation theory for χ⁽²⁾, the Raman tensors, the Born charges and the vibrations at Γ, in a clamped cell at 0 K and at low optical frequency", "program": "The DFT code, with our own scripts for combining those by Veithen, Gonze and Ghosez's formula", "known_error": "In our tests on ten bulk crystals with gaps over 1.5 eV in r²SCAN, a main entry was typically 16% from the measured one and 0.6 to 1.3 times it, but three or four times off against films of AlN and GaN, and other entries were rougher."}, "notes": ["r is in Voigt's notation, with x, y and z along a, b and c. Symmetry gives the entries that aren't listed, and all change sign in the inverted crystal.", "Each largest value is over all polarisations of the light and directions of the field. The field's sense, which isn't given, is the one that makes r positive, and its parts' signs follow that.", "A field E changes the refractive index n by −n³rE/2.", "The groups that contain hydrogen are held in one orientation here. In a real crystal such groups often turn or are disordered, which can average their share of the effect away.", "The remaining notes are on the crystal's structure and ground state.", "The gap in r²SCAN is typically 20 to 30% too narrow, by our tests."], "structure": {"cell": {"a": 7.64, "b": 9.894, "c": 7.206}, "sites": [["Ca", "4b", 0, 0.0883, 0.25], ["H", "8c", -0.0043, 0.3828, 0.5421], ["H", "8c", 0.1597, 0.4502, 0.2614], ["C", "8c", 0.0681, 0.3623, 0.6702], ["C", "8c", 0.1571, 0.2253, 0.6462], ["O", "8c", 0.0679, 0.1323, 0.5738], ["O", "8c", 0.1873, 0.2856, 0.2021], ["O", "8c", 0.2002, 0.4588, 0.7019]], "relaxed_in": "r²SCAN", "starting_structure": "a measured one from the Crystallography Open Database"}, "values": {"largest_r_pm_per_V": 1.02, "largest_n3r_pm_per_V": 4.27, "largest_n3r_over_the_permittivity_along_the_field_pm_per_V": 0.81, "of_the_largest_r": {"light_polarised": "at θ = 45° from z and φ = 90° from x", "field": "along a", "electrons_part_pm_per_V": 0.4, "ions_part_pm_per_V": 0.61, "clamped_permittivity_along_the_field": 5.27, "vibrations_that_give_most": [{"frequency_cm-1": 129, "part_pm_per_V": 0.32, "kinetic_energy": "88% on O"}, {"frequency_cm-1": 239, "part_pm_per_V": 0.27, "kinetic_energy": "56% on O and 37% on Ca"}, {"frequency_cm-1": 310, "part_pm_per_V": 0.23, "kinetic_energy": "44% on O, 39% on Ca and 16% on C"}]}, "r_pm_per_V": {"r41": 1.02, "r63": 0.14, "r52": 0.02}, "electrons_parts_pm_per_V": {"r41": 0.4, "r63": 0.33, "r52": 0.39}, "ions_parts_pm_per_V": {"r41": 0.61, "r63": -0.19, "r52": -0.37}, "refractive_indices_for_light_polarised": {"along a": 1.708, "along b": 1.678, "along c": 1.549}}, "ground_state": {"method": "r²SCAN", "program": "dft", "energy_above_hull_meV_per_atom": 137, "magnetic_order": "none"}, "notes_on_the_results": {"notes": ["The electrons' response keeps r²SCAN's own gap, which is about 5.2 eV on its k-mesh, though a mesh can miss the band edges. The cell is clamped, as above its acoustic resonances, so the part that a piezoelectric strain adds is left out.", "The product n³r is largest for about the same light and field as r.", "The ratio of n³r to the clamped permittivity along the field is largest for about the same light and field as r."]}, "run_times": {"this_property": ["r²SCAN DFPT Raman tensors and χ⁽²⁾ with their ground state (30 atoms, 3×3×3 k-mesh, further k-points of its own for the field's response): 48 s on 16 vCPUs (Intel Xeon).", "r²SCAN DFPT Γ-point phonons, permittivity and Born charges with their ground state (30 atoms, 36 k-points, further k-points of its own for the field's response): 97 s on 16 vCPUs (Intel Xeon).", "Together these used 39 vCPU-minutes."]}}